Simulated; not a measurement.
{"formula": "LaPt3Ga4", "space_group": "P4/mmm", "property": "plasma frequency and Fermi velocity", "method": {"name": "r²SCAN", "program": "Our DFT code and BoltzTraP2 26.3.1", "known_error": "In our tests on 28 metals, its plasma frequencies missed the measured ones by 13% in the median and were mostly too high, most of all in the magnets Fe and FeSn, at 1.7 and 2.6 times the measured."}, "notes": ["BoltzTraP2 interpolated the bands from 858 irreducible k-points. The sums over the Fermi surface are at 300 K, without spin–orbit coupling. The plasma frequency is Drude's, unscreened. All electrons are taken to have one mean free path λ, which isn't calculated. Correlations that make electrons heavier are left out."], "values": {"plasma_frequency_eV": 5.69, "rms_fermi_velocity_1e5_m_per_s": 6.93, "resistivity_times_mean_free_path_1e-16_ohm_m2": 11.0, "lowest_plasma_frequency_eV": 4.16, "highest_plasma_frequency_eV": 6.32, "resistivity_times_mean_free_path_along_best_axis_1e-16_ohm_m2": 9.06, "resistivity_times_mean_free_path_along_worst_axis_1e-16_ohm_m2": 19.7}, "structure": {"cell": {"a": 4.243, "c": 8.409}, "sites": [["La", "1a", 0, 0, 0], ["Pt", "1b", 0, 0, 0.5], ["Pt", "2h", 0.5, 0.5, 0.1617], ["Ga", "4i", 0, 0.5, 0.3279]], "relaxed_in": "r²SCAN", "starting_structure": "a calculated one from the Alexandria database"}, "ground_state": {"method": "r²SCAN", "program": "our DFT code", "energy_above_hull_meV_per_atom": 31, "magnetic_order": "none"}, "repeats": [{"of": "a sum over the Fermi surface", "report": ["Fermi surface at 300 K, on the structure that our DFT code relaxed, by BoltzTraP2 on VASP's bands in r²SCAN without spin–orbit coupling.", "The plasma frequency is 6.28 eV in the ab plane and 4.05 along c, with a root mean square of 5.64. The root-mean-square velocity is 6.89 × 10⁵ m/s. On its own k-mesh and at 300 K, this sum has 0.49 states per eV and atom at the Fermi level.", "With one mean free path for all electrons, the resistivity times that path is 9.07 × 10⁻¹⁶ Ω m² in the ab plane and 20.9 along c, with a harmonic mean of 11.2.", "Each run chooses its own uniform k-mesh, which here has 3,600 points, so part of any difference from another run may be the mesh's."], "run_times": {"this_calculation": ["BoltzTraP2, band interpolation and Boltzmann transport, 3 runs (8 atoms): from 8 s (6 bands, 60 irreducible k-points) to 9 s (7 bands, 324 irreducible k-points) on 4 vCPUs (AMD EPYC), summing to 25 s."]}}], "notes_on_the_results": {"notes": ["The plasma frequency is 6.32 eV in the ab plane and 4.16 along c, with a root mean square of 5.69. On their own k-mesh, these sums have 0.49 states per eV and atom at the Fermi level.", "The resistivity times λ is 9.06 × 10⁻¹⁶ Ω m² in the ab plane and 19.7 along c, with a harmonic mean of 11.0."]}, "run_times": {"this_property": ["Our DFT code, r²SCAN single point with band energies, 2 runs (8 atoms, 294 k-points): 13 s (bands at 60 k-points) and 15 s (bands at 140 k-points) on 4 vCPUs (AMD EPYC).", "Our DFT code, r²SCAN single point with band energies, 5 runs (8 atoms, 294 k-points): from 10 s (bands at 324 k-points) to 16 s (bands at 858 k-points) on 16 vCPUs (AMD EPYC), summing to 59 s.", "BoltzTraP2, band interpolation and Boltzmann transport, 4 runs (8 atoms): from 9 s (6 bands, 60 irreducible k-points) to 11 s (7 bands, 140 irreducible k-points) on 4 vCPUs (AMD EPYC), summing to 40 s.", "Together these used 20 vCPU-minutes."]}}